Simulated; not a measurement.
{"formula": "WNi2Rh2", "space_group": "C2/m", "property": "relaxed structure and formation energy", "method": {"name": "r²SCAN", "program": "dft", "known_error": "On magnetic metals in our tests, it missed measured formation enthalpies by 0.08 eV per atom and volumes by 2% on average. Its competing phases and elements may have used any of our builds. Put on one zero, their energies agreed within 0.13 meV per atom in nine of ten, but about one magnetic run in fifty ended in another state."}, "notes": ["A learned potential took the relaxation's first steps, and DFT finished it. No distortion of lower symmetry was looked for, except any that an order of spins or orbitals brings, so the crystal may be unstable against one.", "The values with spin–orbit coupling rest on a further run, with no atom moved and the spins started along c. All the others leave it out.", "The hull is built from a list of measured and predicted phases of these elements, in the same method. Most of those were relaxed by a learned potential and then loosely by DFT, which in a few left the potential's cell as it was.", "In our tests the cohesive energies of 22 transition metals missed by 0.4 eV per atom on average, and a compound carries its elements' errors in proportion.", "The states at the Fermi level are averaged over about 0.1 eV.", "The formation energy is relative to bcc W, ferromagnetic fcc Ni and fcc Rh.", "Our list of phases has no other structure of this formula, so none was compared."], "caution": "Some of these results are doubtful; see the notes after them.", "structure": {"cell": {"a": 8.327, "b": 3.677, "c": 5.848, "beta": 134.12}, "sites": [["W", "2a", 0, 0, 0], ["Ni", "4i", 0.2029, 0, 0.8118], ["Rh", "4i", 0.4046, 0, 0.6052]], "relaxed_in": "r²SCAN", "before_relaxation": {"source": "a calculated one from the Alexandria database", "space_group": "C2/m", "cell": {"a": 8.372, "b": 3.728, "c": 5.931, "beta": 134.25}, "sites": [["W", "2a", 0, 0, 0], ["Ni", "4i", 0.2025, 0, 0.8097], ["Rh", "4i", 0.405, 0, 0.6067]]}}, "values": {"formation_energy_eV_per_atom": -0.09, "energy_above_hull_meV_per_atom": 93, "cohesive_energy_eV_per_atom": 5.72, "band_gap_eV": 0.0, "states_at_fermi_level_per_eV_per_atom": 1.15, "unenhanced_sommerfeld_coefficient_mJ_per_K2_per_mol_of_atoms": 2.71, "density_g_per_cm3": 13.1, "volume_Å3_per_atom": 12.86, "magnetic_order": "ferromagnetic", "kind_of_order_is_decided_in_this_method": true, "net_moment_μB_per_formula_unit": 1.15, "formation_energy_with_spin_orbit_eV_per_atom": -0.085, "band_gap_with_spin_orbit_eV": 0.0, "states_at_fermi_level_with_spin_orbit_per_eV_per_atom": 1.16, "dimensions_of_bonding": 3, "is_polar": false, "nearest_neighbours_Å": {"Ni–Ni": 2.54, "W–Ni": 2.58, "Rh–Rh": 2.6}, "neighbours": {"W": "6 Ni (2 at 2.58 and 4 at 2.63 Å) and 6 Rh (4 at 2.61 and 2 at 2.70 Å) [cuboctahedron]", "Ni": "3 Ni (2 at 2.54 and 1 at 2.75 Å), 3 W (1 at 2.58 and 2 at 2.63 Å) and 6 Rh (3 at 2.61, 2 at 2.66 and 1 at 2.67 Å) [cuboctahedron]", "Rh": "3 Rh (1 at 2.60 and 2 at 2.67 Å), 3 W (2 at 2.61 and 1 at 2.70 Å) and 6 Ni (3 at 2.61, 2 at 2.66 and 1 at 2.67 Å) [cuboctahedron]"}, "shortest_distances_of_other_pairs_Å": {"W–W": 3.68}, "lowest_mixture_of_other_formulas": [{"formula": "WNiRh2", "space_group": "Pmmn", "share_of_atoms": 0.8, "formation_energy_eV_per_atom": -0.228, "structure_is_from": "Alexandria"}, {"formula": "Ni", "share_of_atoms": 0.2}], "energy_above_that_mixture_meV_per_atom": 93}, "notes_on_the_results": {"notes": ["DFT often gives a metal weak moments that the real one lacks, so this one's may not be real."]}, "run_times": {"relaxation_and_ground_state": ["The learned potential PET-OMat, first guess at the structure, which DFT may not use (5 atoms): 9 s on 4 vCPUs (Intel Xeon).", "r²SCAN single point, 7 runs (5 atoms): from 13 s (144 k-points, spin-polarised) to 39 s (500 k-points, spin-polarised, light settings) on 4 vCPUs (Intel Xeon), summing to 2.8 min.", "r²SCAN single point, 9 runs (spin-polarised): from 7 s (10 atoms, 250 k-points, light settings) to 56 s (10 atoms, 648 k-points) on 16 vCPUs, summing to 4.2 min.", "r²SCAN relaxation, 5 runs (spin-polarised): from 12 s (5 atoms, 1,296 k-points, 4 steps) to 2.2 min (10 atoms, 648 k-points, 5 steps) on 16 vCPUs, summing to 4.8 min.", "r²SCAN single point (5 atoms, 500 k-points, spin-polarised, light settings): 3.9 min on 4 vCPUs (Intel Xeon).", "r²SCAN single point, 14 runs (10 atoms, spin-polarised, light settings): from 28 s to 82 s (both of those: 288 k-points) on 16 vCPUs, summing to 14 min.", "r²SCAN single point with band energies (5 atoms, 1,296 k-points, bands at 814 k-points, spin-polarised): 25 s on 16 vCPUs (Intel Xeon).", "r²SCAN single point with density of states (5 atoms, 300 k-points, 2,400-point k-mesh for the density of states, spin-polarised): 8 s on 16 vCPUs (AMD EPYC).", "r²SCAN+SOC single point with density of states (5 atoms, 300 k-points, 2,400-point k-mesh for the density of states): 76 s on 16 vCPUs (Intel Xeon).", "Together these used 7.0 vCPU-hours."]}}